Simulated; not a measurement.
{"formula": "In7GeIrO8", "space_group": "F-43m", "property": "point defect", "of": {"defect": "Ir vacancy"}, "method": {"name": "r²SCAN supercell at one k-point, searched from several starting structures in PBEsol, corrected for its size, and set against HSE06's band edges", "program": "VASP 6.6.1, with our DFT code for the band edges and the permittivity, and pydefect 0.10.1 for the correction", "known_error": "This sort of defect wasn't checked systematically, but donors' levels deeper than 0.1 eV were 0.4 eV from measured ones on average, and anion vacancies' 0.6 eV; formation energies were 0.5 eV off for Schottky and Frenkel pairs, nearly all in halides, and a like calculation of neutral oxygen vacancies was 0.8 eV off."}, "notes": ["O₂ is taken as no richer than at 1000 K and 1 bar, and all else is at 0 K.", "The remaining notes are on the crystal's structure and ground state.", "The gap of an oxide of Zn, Cd, In or tetravalent Sn in r²SCAN is often half the real one."], "values": {"host_band_gap_eV": 1.38, "stable_charges": [2, 1, 0], "transition_levels": [{"charges": "+2/+1", "above_valence_band_eV": 0.11, "below_conduction_band_eV": 1.27}, {"charges": "+1/0", "above_valence_band_eV": 1.38, "below_conduction_band_eV": 0.01, "kind": "shallow donor"}], "formation_energy_with_fermi_level_at_valence_band_top_eV": {"+2": 0.64, "+1": 0.75, "0": 2.13}, "formation_energy_with_fermi_level_in_mid_gap_eV": 1.44, "growth_for_these_energies": {"favours_the_defect": "most", "chemical_potentials_from_elements_at_0_K_eV": {"Ir": -1.32}, "in_equilibrium_with": ["elemental Ge", "solid In₂O₃ from the Materials Project", "solid InO from Alexandria"]}, "opposite_growth": {"chemical_potentials_from_elements_at_0_K_eV": {"Ir": 0.0}, "in_equilibrium_with": ["elemental Ir"], "adds_to_formation_energy_eV": 1.32}, "unpaired_electrons": {"+2": 1, "+1": 0}}, "structure": {"cell": {"a": 10.162}, "sites": [["In", "4a", 0, 0, 0], ["In", "24g", 0.5007, 0.25, 0.25], ["Ge", "4b", 0.5, 0.5, 0.5], ["Ir", "4c", 0.25, 0.25, 0.25], ["O", "16e", 0.6011, 0.6011, 0.6011], ["O", "16e", 0.8796, 0.8796, 0.8796]], "relaxed_in": "r²SCAN", "starting_structure": "a calculated one from the Materials Project"}, "ground_state": {"method": "r²SCAN", "program": "our DFT code", "energy_above_hull_meV_per_atom": 0, "magnetic_order": "none"}, "notes_on_the_results": {"notes": ["Charges from +3 to −1 were calculated, in a supercell of 68 atoms whose images lie 10.2 Å apart. There, at one mean-value k-point, away from Γ, VASP relaxed 13 defect structures with PBEsol, and then, with r²SCAN, the best at each charge that the defect held. A relaxation stops, often at its first step in the second functional, once it is predicted to gain under 4 meV more in the first or 8 meV in the second, and that gain is counted. One that runs out of steps may have up to 50 meV left. The size correction (after Kumagai and Oba) uses a static permittivity of 16.5.", "Aligned by the mean electrostatic potential, HSE06's valence-band top lies 0.33 eV below r²SCAN's, and its conduction-band bottom 0.27 eV above r²SCAN's, whose gap is 0.78 eV with the supercell's settings. These values leave out spin–orbit coupling, which narrows the ground state's gap by 0.10 eV. Unless it is said below, a deep level stays put while those edges move, so its depth changes by that edge's shift.", "The level (+1/0) is shallow: no deeper state of its electron was found by a search that began in PBEsol, and a hydrogen-like model with a calculated band mass of 0.14 free-electron masses binds it by under 0.01 eV.", "At a charge of +1, its 6 nearest In (at first 2.55 Å away) move about 0.15 Å inwards. At a charge of +2, with one unpaired electron, its 6 nearest In (at first 2.55 Å away) move about 0.1 Å inwards.", "This method can miss carriers that trap themselves on low-spin Co in its oxides, so it may miss one on Ir here, and a shallow level may in truth be deep. That near the valence-band top, and at so high a charge, (+2/+1) may not lie in the gap at all, given the error of the correction for the cell's size.", "The level (+2/+1) lies inside r²SCAN's own valence band, and would leave the gap if it moved with that edge to HSE06's. By this method, the last hole at a charge of +2 is bound hardly more deeply, if at all, than one that traps itself in the perfect crystal, which gains perhaps 0.26 eV with its self-interaction avoided. So it may belong or pass to the host, and that charge may not be stable."]}, "run_times": {"this_property": ["Our DFT code, HSE06 single point (17 atoms, 4×4×4 k-mesh): 34 s on 16 vCPUs (AMD EPYC).", "Our DFT code, r²SCAN single point with band energies (17 atoms, 4×4×4 k-mesh, bands at 4 k-points): 11 s on 4 vCPUs (AMD EPYC).", "Our DFT code, r²SCAN DFPT Γ-point phonons, permittivity and Born charges with their ground state (17 atoms, 5×5×5 k-mesh, further k-points of its own for the field's response): 2.2 min on 16 vCPUs (AMD EPYC).", "pydefect, finite-size charge corrections, 15 runs: 2 to 5 s each on 4 vCPUs (AMD EPYC), summing to 40 s.", "Its runs, timed or not, include those on the perfect crystal, and any on an element, but not those behind its hull of competing phases."]}}